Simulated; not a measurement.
{"formula": "BaRu(BO3)2", "space_group": "R-3", "property": "a calculation that gave no result", "of": {"calculation": "magnetocrystalline anisotropy", "settings": {"functional": "r2SCAN", "self-consistent": false}}, "method": {"name": "magnetocrystalline anisotropy, for the crystal as relaxed in r²SCAN", "program": "dft"}, "notes": ["The remaining notes are on the crystal's structure and ground state.", "r²SCAN can choose the wrong magnetic order, or give one to a crystal that really has none."], "caution": "The crystal's structure or ground state is in some doubt; see the notes after the results.", "structure": {"cell": {"a": 5.014, "c": 17.075}, "sites": [["Ba", "3a", 0, 0, 0], ["Ru", "3b", 0, 0, 0.5], ["B", "6c", 0, 0, 0.2288], ["O", "18f", 0.0296, 0.4406, 0.9009]], "relaxed_in": "r²SCAN", "starting_structure": "a calculated one from the Alexandria database"}, "ground_state": {"method": "r²SCAN", "program": "dft", "energy_above_hull_meV_per_atom": 71, "magnetic_order": "antiferromagnetic", "kind_of_order_is_decided_in_this_method": false}, "notes_on_the_results": {"notes": ["The anisotropy is not settled, since the spins' response to spin–orbit coupling could not be solved in second variation. Self-consistent runs, which don't need that response, weren't made.", "The remaining notes are on the crystal's structure and ground state.", "The magnetic order is undecided, since the lowest states are too close to rank with confidence.", "The gap depends on the order: in r²SCAN and on the same k-points, another state, with a net moment of 2.0 μB per formula unit, has a gap that is 0.07 eV narrower.", "Without a U, the gap in r²SCAN of a compound with moments on an open d shell can be several times too narrow.", "The ground state leaves out spin–orbit coupling, which is strong on Ru, and can change or remove the moments, and with them the order and any gap."]}, "run_times": {"this_calculation": ["r²SCAN single point with force-theorem magnetic anisotropy, stopped by an error (20 atoms, 81 k-points, spin-polarised): 19 s on 16 vCPUs (AMD EPYC).", "r²SCAN single point (20 atoms, 81 k-points, spin-polarised): 9 s on 16 vCPUs (AMD EPYC).", "pymatgen, Ewald sums of magnetic dipoles: 2 s on 4 vCPUs (AMD EPYC).", "Together these used 7.6 vCPU-minutes."]}}